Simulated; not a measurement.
{"material": "amorphous SiO₂/largely crystalline HfO₂ with an oxide layer of 75% Mo and 25% Ti", "family": "dipole layers between amorphous silica and largely crystalline hafnia", "design": {"dopant": "Mo", "codopant": "Ti", "share": 25}, "added_cations_1e14_per_cm2": {"Mo": 5.44, "Ti": 1.81}, "method": "Learned potentials made this structure. NEP89 quenched the two films, and PET-MAD relaxed them, and then, with every mass set to 25 u, melted the middle of the stack at 5000 K, held it at 3200 K for 4.5 ps, cooled it to 1400 K in 9 ps and then to 100 K, and relaxed it. r²SCAN at 500 eV (PAW, Γ point, dipole correction) then relaxed it for up to 12 steps, towards 0.12 eV/Å. Atoms tagged 0 stayed where the potentials put them, and those tagged 2 moved as one body. The undoped stacks' and crystalline oxides' values were calculated beforehand in the DFT code, with the same PAW files. A threshold shift is the vacuum step of a blank, which is the same stack with a layer of HfO₂, less this stack's.", "check_against_measurements": "This method missed its check: for six elements, differences between mean shifts were 0.32 V off, where 0.25 was allowed and predicting no change gives 0.44. That supports a large change's direction, and not its size. The other quantities are unchecked. No measured shift was compared for Mo. Measured with Ti alone, in other stacks: about +0.25 V for 1 nm of its oxide (Maeng et al., Applied Physics Letters 96, 082905, 2010).", "limits": "There is no silicon channel, gate metal or fixed charge, and the layer was put at the interface by hand. The potentials have no explicit long-range electrostatics. PET-MAD's energies favour large dipoles more than r²SCAN's do, so it probably exaggerates differences between layers. The slab's free faces can set its gap. The melt's height is fixed by an assumed volume for each oxide, which the added thickness mostly repeats.", "note": "This is one small glass. Its step scatters from glass to glass by 0.6 to 1.2 V, depending on the layer, so only the mean of many is a prediction. A state's shares are as the DFT code divides it among the atoms, and another division would give other shares.", "zero_of_the_shifts": "The blank only adds HfO₂ to HfO₂, which should shift nothing, yet its vacuum step lies 0.26 ± 0.05 V from that of the stack with no layer, for an unknown cause. So the zero of these shifts is unsure by about that much, and those from the blank were mostly more negative than the measured ones.", "threshold_shift_of_all_cells_V": {"mean": -0.298, "standard_error": 0.073, "cells": 119, "mean_from_the_stack_with_no_layer": -0.015}, "r2SCAN": {"vacuum_step_hafnia_less_silica_eV": -0.864, "slab_gap_eV": 2.461, "highest_filled_state_shares": {"O": 0.95, "Si": 0.0, "Hf": 0.05, "Mo": 0.0, "Ti": 0.0}, "lowest_empty_state_shares": {"O": 0.4, "Si": 0.03, "Hf": 0.0, "Mo": 0.57, "Ti": 0.0}, "threshold_shift_V": -1.063, "largest_force_left_eV_per_angstrom": 0.106, "dopants": {"Mo": {"effective_coordination_number": 4.33, "oxygen_bond_angstrom": 1.808, "share_of_its_oxygens_on_Si": 0.15, "share_of_its_oxygens_on_Hf": 0.48}, "Ti": {"effective_coordination_number": 4.08, "oxygen_bond_angstrom": 1.853, "share_of_its_oxygens_on_Si": 0.33, "share_of_its_oxygens_on_Hf": 0.44}}, "Si_O_Si_bridges": 44, "oxygens_on_one_Si": 8, "O_O_bonds": 0}, "structure_from_the_learned_potentials": {"cell_angstrom": [10.5, 10.5, 30.0], "elements": "O O O O Si O O Si Si Si O O Si O O O O Si Si O O O O O Si Si O Si O O O O O Si Si Si O Si Si Si Si O O O O O O Si O O O O O O O O O O Si Si Si O O Si O O Si O O O Si O O O O O Hf O O Hf O O O O Hf O O O O O O O Hf O Hf O Hf O O Hf O O Hf Hf Hf Hf O Hf Hf O O Hf O O Hf O O O O O O Hf Hf O Hf O O O O O Hf Hf Hf O O Hf O Hf O O Hf O O O O Mo Mo Ti O Mo O O Mo O O O O O O O O Mo O Mo O O O O Ti O O O O O", "tags": "101101000001100010010001011001010111111110001101100101011110111010010001211112222122122111112211122211121112211212122121211121121212222212211222111111111111111111111111111111", "positions_angstrom": [[1.724, 5.783, 10.39], [8.428, 9.501, 7.262], [1.186, 2.486, 9.523], [10.456, 3.86, 11.464], [6.46, 1.243, 5.786], [8.67, 8.116, 11.93], [7.334, 5.438, 5.503], [0.918, 10.482, 6.3], [5.293, 10.36, 8.03], [8.407, 6.592, 5.961], [3.147, 2.494, 5.869], [0.089, 4.175, 14.61], [7.219, 8.203, 11.121], [2.041, 4.934, 5.839], [6.105, 4.55, 7.752], [6.341, 0.931, 7.378], [5.197, 0.016, 9.645], [0.314, 2.493, 8.112], [7.405, 8.448, 7.958], [1.801, 9.676, 10.222], [0.814, 1.424, 7.022], [8.409, 8.034, 5.13], [5.873, 8.886, 7.569], [4.803, 5.464, 9.724], [0.693, 5.272, 6.706], [6.285, 0.394, 10.802], [6.085, 1.691, 11.769], [3.574, 0.929, 5.914], [9.287, 2.164, 8.506], [5.421, 2.955, 9.748], [3.861, 0.274, 7.39], [3.868, 6.507, 11.863], [2.281, 0.068, 5.402], [0.641, 9.298, 9.096], [2.281, 6.222, 11.854], [9.1, 4.657, 11.26], [1.908, 5.157, 12.966], [0.498, 6.28, 9.455], [9.141, 1.072, 9.732], [9.551, 5.369, 14.247], [1.877, 9.25, 11.792], [7.872, 6.982, 7.453], [10.147, 10.115, 5.351], [5.003, 0.852, 5.116], [6.494, 9.542, 11.688], [0.16, 7.846, 9.559], [0.218, 3.897, 7.371], [6.273, 3.191, 11.151], [1.737, 2.346, 12.344], [9.927, 5.966, 5.936], [1.153, 6.205, 7.934], [6.41, 6.851, 11.394], [7.592, 0.254, 5.125], [0.53, 9.771, 12.657], [3.555, 4.084, 7.879], [7.61, 0.76, 9.967], [1.565, 7.674, 12.067], [5.563, 4.397, 11.973], [0.684, 2.482, 11.121], [6.264, 4.364, 6.121], [5.168, 5.809, 11.255], [9.879, 10.229, 9.308], [9.564, 5.624, 9.989], [4.898, 4.13, 8.793], [7.804, 3.723, 10.869], [6.743, 2.852, 5.671], [3.355, 4.049, 6.254], [9.921, 1.447, 11.106], [0.94, 9.397, 7.504], [4.732, 4.597, 5.565], [8.635, 9.6, 5.653], [7.528, 8.409, 9.566], [4.489, 9.53, 23.069], [2.206, 9.678, 15.346], [2.521, 5.794, 16.174], [0.138, 6.363, 19.919], [7.229, 5.884, 16.94], [7.258, 0.783, 24.829], [1.96, 9.528, 22.863], [0.718, 2.53, 24.451], [7.257, 7.786, 24.84], [3.194, 9.589, 19.29], [7.257, 4.279, 24.835], [4.814, 4.284, 24.877], [4.225, 7.723, 19.338], [4.814, 7.778, 24.88], [4.493, 2.532, 23.064], [8.18, 7.803, 21.191], [8.458, 0.651, 21.259], [8.356, 4.426, 21.188], [3.18, 4.237, 21.214], [4.165, 7.874, 17.285], [5.962, 2.53, 24.458], [9.736, 9.529, 23.072], [0.39, 2.613, 16.901], [5.679, 7.86, 20.752], [4.443, 4.263, 19.427], [4.816, 0.782, 24.88], [7.209, 6.039, 22.88], [5.961, 9.53, 24.461], [8.498, 5.71, 15.411], [3.63, 7.576, 14.384], [7.064, 2.573, 20.685], [0.712, 6.03, 24.454], [1.863, 2.499, 20.812], [7.047, 9.477, 20.669], [8.33, 10.131, 19.069], [3.374, 7.78, 23.349], [5.957, 6.031, 24.461], [0.445, 1.429, 18.555], [0.166, 9.498, 19.701], [8.622, 7.782, 23.362], [7.49, 3.712, 16.916], [7.207, 9.532, 22.876], [9.652, 4.675, 19.51], [4.491, 6.032, 23.061], [10.07, 4.284, 24.882], [7.816, 2.557, 14.271], [2.011, 7.783, 24.827], [5.926, 0.732, 20.813], [9.738, 6.034, 23.068], [1.856, 9.67, 20.766], [4.445, 0.864, 19.313], [3.168, 0.768, 21.192], [3.377, 4.281, 23.346], [0.027, 4.254, 17.798], [5.707, 2.566, 19.135], [1.964, 2.533, 22.863], [2.776, 7.789, 21.111], [2.011, 4.277, 24.82], [6.983, 6.118, 20.634], [3.379, 0.78, 23.346], [8.625, 4.282, 23.36], [10.071, 0.782, 24.88], [9.74, 2.534, 23.068], [0.716, 9.528, 24.453], [3.103, 5.97, 19.276], [8.628, 0.782, 23.358], [2.011, 0.778, 24.817], [5.587, 6.016, 18.929], [1.781, 5.886, 20.773], [1.961, 6.037, 22.867], [10.068, 7.778, 24.884], [7.213, 2.536, 22.874], [4.028, 3.868, 17.312], [3.907, 6.717, 15.888], [3.951, 2.622, 16.074], [6.177, 9.414, 16.914], [5.15, 9.42, 15.352], [7.584, 2.218, 15.911], [4.012, 1.174, 17.223], [3.852, 1.054, 14.435], [9.699, 0.605, 19.685], [10.317, 6.918, 14.041], [8.991, 9.304, 14.43], [1.909, 2.453, 15.675], [8.854, 5.306, 12.741], [3.544, 3.692, 14.451], [5.883, 4.335, 20.892], [5.702, 9.599, 18.758], [5.624, 2.54, 15.587], [3.61, 9.852, 14.424], [7.141, 7.92, 16.909], [9.85, 8.482, 13.273], [3.132, 2.525, 19.31], [7.017, 0.505, 16.531], [0.562, 0.926, 21.104], [5.479, 5.776, 15.914], [1.864, 3.552, 13.858], [3.223, 9.695, 12.529], [9.33, 1.703, 16.25], [8.068, 5.791, 18.863], [8.783, 2.449, 19.528], [0.662, 4.047, 20.754]]}, "structure_after_r2SCAN": {"cell_angstrom": [10.5, 10.5, 30.0], "elements": "O O O O Si O O Si Si Si O O Si O O O O Si Si O O O O O Si Si O Si O O O O O Si Si Si O Si Si Si Si O O O O O O Si O O O O O O O O O O Si Si Si O O Si O O Si O O O Si O O O O O Hf O O Hf O O O O Hf O O O O O O O Hf O Hf O Hf O O Hf O O Hf Hf Hf Hf O Hf Hf O O Hf O O Hf O O O O O O Hf Hf O Hf O O O O O Hf Hf Hf O O Hf O Hf O O Hf O O O O Mo Mo Ti O Mo O O Mo O O O O O O O O Mo O Mo O O O O Ti O O O O O", "tags": "101101000001100010010001011001010111111110001101100101011110111010010001211112222122122111112211122211121112211212122121211121121212222212211222111111111111111111111111111111", "positions_angstrom": [[1.693, 5.82, 10.356], [8.428, 9.501, 7.262], [1.184, 2.515, 9.508], [10.391, 3.871, 11.442], [6.46, 1.243, 5.786], [8.617, 8.203, 11.921], [7.334, 5.438, 5.503], [0.918, 10.482, 6.3], [5.293, 10.36, 8.03], [8.407, 6.592, 5.961], [3.147, 2.494, 5.869], [-0.07, 4.348, 14.607], [7.164, 8.239, 11.122], [2.041, 4.934, 5.839], [6.105, 4.55, 7.752], [6.341, 0.931, 7.378], [5.172, 0.033, 9.637], [0.314, 2.493, 8.112], [7.405, 8.448, 7.958], [1.738, 9.772, 10.099], [0.814, 1.424, 7.022], [8.409, 8.034, 5.13], [5.873, 8.886, 7.569], [4.802, 5.466, 9.723], [0.693, 5.272, 6.706], [6.242, 0.424, 10.802], [6.053, 1.712, 11.782], [3.574, 0.929, 5.914], [9.287, 2.164, 8.506], [5.402, 2.958, 9.754], [3.861, 0.274, 7.39], [3.819, 6.455, 11.875], [2.281, 0.068, 5.402], [0.56, 9.309, 9.06], [2.22, 6.323, 11.803], [9.06, 4.696, 11.187], [1.637, 5.37, 12.918], [0.465, 6.297, 9.422], [9.1, 1.08, 9.721], [9.464, 5.58, 14.13], [1.82, 9.378, 11.662], [7.872, 6.982, 7.453], [10.147, 10.115, 5.351], [5.003, 0.852, 5.116], [6.434, 9.572, 11.684], [0.102, 7.855, 9.528], [0.218, 3.897, 7.371], [6.252, 3.207, 11.156], [1.709, 2.419, 12.28], [9.927, 5.966, 5.936], [1.153, 6.205, 7.934], [6.354, 6.889, 11.396], [7.592, 0.254, 5.125], [0.493, 9.892, 12.541], [3.555, 4.084, 7.879], [7.568, 0.801, 9.976], [1.573, 7.807, 11.926], [5.557, 4.413, 11.98], [0.642, 2.513, 11.079], [6.264, 4.364, 6.121], [5.142, 5.812, 11.261], [9.784, 10.211, 9.295], [9.538, 5.604, 9.888], [4.898, 4.13, 8.793], [7.769, 3.749, 10.837], [6.743, 2.852, 5.671], [3.355, 4.049, 6.254], [9.902, 1.459, 11.077], [0.94, 9.397, 7.504], [4.732, 4.597, 5.565], [8.635, 9.6, 5.653], [7.499, 8.42, 9.566], [4.206, 9.943, 22.569], [2.102, 10.058, 15.108], [2.366, 6.035, 15.807], [-0.042, 6.891, 19.507], [6.97, 6.251, 16.604], [6.975, 1.196, 24.328], [1.677, 9.941, 22.363], [0.435, 2.943, 23.951], [6.975, 8.199, 24.34], [3.015, 9.989, 18.822], [6.974, 4.692, 24.335], [4.532, 4.697, 24.377], [4.004, 8.137, 18.893], [4.531, 8.191, 24.38], [4.21, 2.945, 22.564], [7.956, 8.226, 20.703], [8.191, 1.103, 20.774], [8.114, 4.821, 20.701], [2.928, 4.621, 20.71], [3.94, 8.237, 16.857], [5.68, 2.944, 23.957], [9.453, 9.942, 22.572], [0.277, 3.203, 16.573], [5.452, 8.244, 20.292], [4.241, 4.65, 18.983], [4.533, 1.195, 24.38], [6.926, 6.452, 22.38], [5.678, 9.943, 23.961], [8.325, 6.032, 15.156], [3.343, 7.934, 14.058], [6.853, 2.988, 20.217], [0.43, 6.444, 23.953], [1.555, 2.892, 20.231], [6.836, 9.893, 20.176], [8.136, 10.601, 18.633], [3.092, 8.193, 22.848], [5.674, 6.444, 23.961], [0.45, 2.265, 18.427], [0.108, 10.186, 18.88], [8.339, 8.195, 22.862], [7.28, 4.087, 16.599], [6.924, 9.945, 22.376], [9.469, 5.222, 19.102], [4.209, 6.445, 22.561], [9.787, 4.697, 24.382], [7.957, 2.9, 14.054], [1.728, 8.196, 24.327], [5.672, 1.119, 20.377], [9.455, 6.447, 22.568], [1.595, 10.081, 20.224], [4.244, 1.259, 18.895], [2.854, 1.18, 20.669], [3.095, 4.694, 22.845], [-0.175, 4.858, 17.389], [5.541, 2.952, 18.702], [1.682, 2.946, 22.363], [2.543, 8.214, 20.612], [1.728, 4.69, 24.32], [6.73, 6.539, 20.177], [3.097, 1.194, 22.846], [8.343, 4.695, 22.86], [9.788, 1.195, 24.38], [9.457, 2.947, 22.568], [0.433, 9.941, 23.952], [2.931, 6.366, 18.804], [8.345, 1.194, 22.857], [1.728, 1.191, 24.316], [5.41, 6.4, 18.413], [1.6, 6.299, 20.299], [1.679, 6.45, 22.367], [9.786, 8.192, 24.384], [6.93, 2.949, 22.374], [4.048, 4.216, 16.859], [3.701, 7.035, 15.511], [3.962, 2.934, 15.667], [6.064, 9.784, 16.528], [5.068, 9.706, 14.955], [7.528, 2.572, 15.656], [4.028, 1.481, 16.794], [3.746, 1.397, 14.087], [9.484, 1.136, 19.253], [10.306, 7.082, 13.967], [8.962, 9.492, 14.375], [1.878, 2.785, 15.463], [8.848, 5.458, 12.605], [3.473, 3.965, 14.066], [5.643, 4.755, 20.439], [5.531, 9.961, 18.341], [5.607, 2.858, 15.095], [3.49, 10.196, 14.156], [6.997, 8.294, 16.524], [9.809, 8.645, 13.226], [2.987, 2.938, 18.831], [6.927, 0.846, 16.107], [0.228, 1.274, 20.736], [5.307, 6.177, 15.423], [1.764, 3.711, 13.694], [3.173, 9.948, 12.285], [9.212, 2.095, 16.277], [7.874, 6.281, 18.466], [8.58, 2.875, 19.045], [0.435, 4.522, 20.332]]}, "run_times": ["melt and quench of 2 cells with the learned potential PET-MAD, 64 runs (174 atoms): 2,381 to 6,620 s each on 4 vCPUs (AMD EPYC, Intel Xeon).", "r²SCAN relaxation, 127 runs (174 atoms): 99 to 1,526 s each on 16 vCPUs (AMD EPYC, Intel Xeon).", "HSE06 single point, 4 runs (174 atoms): 614 to 946 s each on 16 vCPUs (AMD EPYC, Intel Xeon)."]}